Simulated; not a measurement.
{"formula": "SrLa2Br8", "space_group": "C2/m", "property": "band gap", "method": {"name": "HSE06, without phonons or spin–orbit coupling, but for the values that name the coupling", "program": "dft"}, "notes": ["The change that spin–orbit coupling makes to the gap is from HSE06 made self-consistent with it.", "Coordinates of k are in the reciprocal axes of the conventional cell."], "structure": {"cell": {"a": 21.577, "b": 4.335, "c": 7.705, "beta": 88.86}, "sites": [["Sr", "2a", 0, 0, 0], ["La", "4i", 0.3377, 0, 0.6692], ["Br", "4i", 0.1083, 0, 0.5479], ["Br", "4i", 0.1426, 0, 0.0433], ["Br", "4i", 0.2658, 0, 0.3144], ["Br", "4i", 0.4793, 0, 0.7399]], "relaxed_in": "r²SCAN+rVV10", "starting_structure": "a calculated one from the Alexandria database"}, "values": {"band_gap_eV": 4.33, "gap_type": "indirect", "valence_top_at": "Γ", "conduction_bottom_at": "zone-boundary point k = (1, 0, 0)", "least_direct_gap_eV": 4.37, "least_direct_gap_at": "Γ", "band_gap_with_spin_orbit_eV": 4.22, "least_direct_gap_with_spin_orbit_eV": 4.26}, "ground_state": {"method": "r²SCAN+rVV10", "program": "dft", "energy_above_hull_meV_per_atom": 52, "band_gap_eV": 3.5, "magnetic_order": "none"}, "notes_on_the_results": {"notes": ["At their nearest, the two edges' k-points lie 0.29 Å⁻¹ apart."], "on_the_method": {"known_error": "In our tests on ten ionic halides to which it gave 4 to 6 eV, HSE06 was 1.1 to 2.6 eV narrower than the measured band gap."}}, "run_times": {"this_property": ["HSE06 single point with band energies, 2 runs (11 atoms, bands at 5 k-points): 17 s (15 k-points) and 20 s (25 k-points) on 16 vCPUs (Intel Xeon).", "r²SCAN+SOC single point with band energies (11 atoms, 25 k-points, with a search for the band edges over many further k-points): 20 s on 16 vCPUs (Intel Xeon).", "HSE06+SOC single point with band energies (11 atoms, 15 k-points, bands at 2 k-points): 2.2 min on 16 vCPUs (Intel Xeon).", "r²SCAN single point, 2 runs (11 atoms): 9 s (36 k-points) and 14 s (135 k-points) on 4 vCPUs (Intel Xeon).", "r²SCAN single point with band energies (11 atoms, 36 k-points, bands at 63 k-points): 10 s on 16 vCPUs (Intel Xeon).", "r²SCAN single point with band energies (11 atoms, 36 k-points, bands at 19 k-points): 11 s on 4 vCPUs (Intel Xeon).", "Together these used 56 vCPU-minutes."]}}